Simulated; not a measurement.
{"formula": "PbAlTeO6", "space_group": "P-31c", "property": "plasma frequency and Fermi velocity", "method": {"name": "r²SCAN", "program": "The DFT code and BoltzTraP2 26.3.1", "known_error": "In our tests on 28 metals, its plasma frequencies missed the measured ones by 13% in the median and were mostly too high, most of all in the magnets Fe and FeSn, at 1.7 and 2.6 times the measured."}, "notes": ["The sums over the Fermi surface are at 300 K, without spin–orbit coupling. The plasma frequency is Drude's, unscreened. All electrons are taken to have one mean free path λ, which isn't calculated. Correlations that make electrons heavier are left out."], "caution": "Some of these results are doubtful; see the notes after them.", "values": {"plasma_frequency_eV": 2.59, "rms_fermi_velocity_1e5_m_per_s": 3.65, "resistivity_times_mean_free_path_1e-16_ohm_m2": 28.4, "lowest_plasma_frequency_eV": 2.3, "highest_plasma_frequency_eV": 3.09, "resistivity_times_mean_free_path_along_best_axis_1e-16_ohm_m2": 21.4, "resistivity_times_mean_free_path_along_worst_axis_1e-16_ohm_m2": 33.9}, "structure": {"cell": {"a": 5.094, "c": 9.899}, "sites": [["Pb", "2b", 0, 0, 0], ["Al", "2c", "1/3", "2/3", 0.25], ["Te", "2d", "2/3", "1/3", 0.25], ["O", "12i", 0.0029, 0.3745, 0.1444]], "relaxed_in": "r²SCAN", "starting_structure": "a calculated one from the Alexandria database"}, "ground_state": {"method": "r²SCAN", "program": "dft", "energy_above_hull_meV_per_atom": 43, "magnetic_order": "none"}, "notes_on_the_results": {"notes": ["The plasma frequency is 2.30 eV in the ab plane and 3.09 along c, with a root mean square of 2.59. On their own k-mesh, these sums have 0.24 states per eV and atom at the Fermi level.", "The resistivity times λ is 33.9 × 10⁻¹⁶ Ω m² in the ab plane and 21.4 along c, with a harmonic mean of 28.4.", "A check of the slopes at some points suggests that the interpolation makes the plasma frequency about 4% too low.", "The remaining notes are on the crystal's structure and ground state.", "By the formula's charges, its Te has a partly filled s shell, so in the real crystal those ions may split into two valences and open a gap. In our tests BaBiO₃, SrBiO₃ and BiO₂ were metals with one Bi site, but had gaps in lower forms with two."]}, "run_times": {"this_property": ["r²SCAN single point with band energies, 27 runs (18 atoms, 256 k-points): from 7 s (bands at 50 k-points) to 71 s (bands at 1,121 k-points) on 16 vCPUs, summing to 17 min.", "BoltzTraP2, band interpolation and Boltzmann transport, 5 runs (18 atoms, 2 bands): from 3 s (50 irreducible k-points) to 36 s (2,242 irreducible k-points) on 4 vCPUs (AMD EPYC), summing to 50 s.", "BoltzTraP2, band interpolation and Boltzmann transport, 2 runs (18 atoms, 2 bands): 3.0 min (6,223 irreducible k-points) and 15 min (12,954 irreducible k-points) on 32 vCPUs.", "Together these used 14 vCPU-hours."]}}